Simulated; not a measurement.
{"formula": "Ti4GaAl5", "space_group": "P4/m", "property": "optical response and colour of a metal", "method": {"name": "r²SCAN", "program": "dft", "known_error": "In our tests on 21 metals, its reflectance near 633 nm missed the measured one by 4 percentage points in the median, but by 19 to 28 in copper, TiN and AuAl₂, and in an earlier test by 38 in VN."}, "notes": ["The spectrum is that of independent particles, without local fields or spin–orbit coupling. The free electrons' damping isn't calculated, but taken as 0.1 eV. The transitions between bands are smeared by 0.1 eV, and their lifetimes, which would smooth peaks and dips, are left out.", "A reflectance is a flat surface's at normal incidence, and the colour is that of its mirror reflection in daylight. They and ε are means over polarisations. The film is free-standing and has that mean ε, and the sunlight is AM1.5G. The sphere is far smaller than the wavelength, and a value for a range is a mean over photon energy.", "The lowest plasmon is taken as the first energy at which ε₁ rises through zero with an ε₂ under 2, or under 5 if that zero is sharp. The strongest peak of energy loss can lie far higher. Over 8 eV ε₁ often grazes zero, so the plasmon can be many eV wide, and another zero could have counted. Its energy hasn't been tested against measurement."], "values": {"unscreened_plasma_energy_of_free_electrons_eV": 3.23, "least_unscreened_plasma_energy_over_polarisations_eV": 3.03, "polarisation_of_plasmon_and_onset": "none, as they are those of the mean ε", "lowest_plasmon_eV": 16.67, "interband_onset_eV": null, "reflectance_percent": {"450 nm": 50, "550 nm": 51, "633 nm": 52, "650 nm": 53}, "permittivity_at_633_nm": {"ε1": 1.2, "ε2": 20}, "interband_ε2": {"0.5 eV": 61, "0.75 eV": 44, "1 eV": 36, "1.25 eV": 28, "1.5 eV": 25, "2 eV": 19, "3 eV": 13, "5 eV": 12}, "colour_CIELAB": {"L*": 77, "a*": 0, "b*": 1, "C*": 1}, "sunlight_absorbed_by_an_opaque_piece_percent": 44, "daylight_through_a_10_nm_film_percent": 24, "width_of_hyperbolic_range_eV": 0.0, "absorption_of_a_small_sphere_in_water_um2_per_um3": {"400 to 700 nm": 15, "700 to 1350 nm": 5.2}, "mean_interband_ε2_from_800_to_2500_nm": 36}, "structure": {"cell": {"a": 6.281, "c": 3.994}, "sites": [["Ti", "4j", 0.1199, 0.3023, 0], ["Ga", "1b", 0, 0, 0.5], ["Al", "1c", 0.5, 0.5, 0], ["Al", "4k", 0.1907, 0.6008, 0.5]], "relaxed_in": "r²SCAN", "starting_structure": "a calculated one from the Open Quantum Materials Database"}, "ground_state": {"method": "r²SCAN", "program": "dft", "energy_above_hull_meV_per_atom": 12, "magnetic_order": "none"}, "notes_on_the_results": {"notes": ["The free electrons' plasma energy is 3.23 eV (3.3 across c and 3.0 along c). The mean ε₁ first rises through zero at 1.20 eV, but with an ε₂ of 29 that is too damped to count as a plasmon. The lowest zero that is sharp, or has little loss, is the plasmon at 16.67 eV.", "Up to 8 eV, the mean ε₂ of the transitions between bands has a local peak of 14 at 5.6 eV. It is already over 1 at 0.3 eV, the lowest energy that is looked at, so no onset is given. A clear window, in which it stays under 1 just above the plasmon, is looked for only where the plasmon lies under 5 eV.", "At 633 nm, depending on the polarisation, it reflects 53% across c and 51% along c, a contrast of 2 points.", "The absorption of a small sphere of it in water has no strong, clear peak between 0.5 and 5 eV, but rises to 36 μm² per μm³ by 5 eV. The sphere's plasmon needs ε₁ near −3.5 and a small ε₂.", "From 0.51 eV to 1.00 eV, ε₁ is negative for one polarisation and positive for another, and that is the widest of several such stretches. But to count as hyperbolic it has to be larger in size than ε₂ in both, and no such range is 0.05 eV wide. Within that stretch it comes nearest at 0.65 eV, where ε is −15 + 50i across c and 8.2 + 51i along c."]}, "run_times": {"this_property": ["r²SCAN single point with independent-particle optics (10 atoms, 350 k-points, 68 empty bands): 14 min on 4 vCPUs (AMD EPYC)."]}}